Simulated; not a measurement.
{"title": "A matched pair for the selective deposition of Cu: Cu(dmap)₂, with SiMe₃(NMe₂) as the inhibitor, on Ru(0001) and on SiO₂", "precursor": "Cu(dmap)₂ [bis(1-dimethylamino-2-propoxo)copper]", "inhibitor": "SiMe₃(NMe₂) [(dimethylamino)trimethylsilane]", "co-reactant": "H₂ [hydrogen]", "series": ["Selective deposition: each precursor, after SiMe₃(NMe₂) [(dimethylamino)trimethylsilane], on two surfaces. The first is bare Ru(0001), and the second is amorphous SiO₂ with 4.1 OH per nm²"], "method": "Plane-wave PAW DFT, on periodic slabs. Learned potentials quenched any glass and proposed the poses and paths, and r²SCAN+rVV10 refined the lowest, so it gives the structures, bond lengths and charges. The other functionals' energies are single points on those structures, with hybrids only where the slab has a gap. A lower pose or path may exist, and only a few sorts of first reaction were searched. On a layer those were up to three sorts at what is left of the surface, and one attack on the inhibitor.", "known_errors": "Such calculations failed our test of whether they predict a measured selectivity. A kinetic rule, which we fixed beforehand, turned their energies into a call of growth on one surface, on the other, or with no selectivity. It was right for 22 of 50 published cases (44%), where always saying “no selectivity” is right for 25. Of the 25 selective cases it got 6 and had 3 backwards, and it called 9 of the other 25 selective. Where all the functionals agreed it was right for 19 of 38. On 24 further cases it got 11, as does that same guess. This tests the slabs, the energies and that rule together, and says nothing of any one energy's accuracy. The simpler comparisons of rates that are given here weren't tested themselves, and neither they nor the methods' agreement should be read as a forecast of whether or where a film grows. Each surface is one small, ideal patch, which is taken to stay as it is. A rate is that of the most reactive site that was found, however scarce, so a face with few such sites can seem as reactive as one with many. Steps, grain boundaries, dirt, later reactions, the precursor's decomposition in the gas and the growth of nuclei are left out, so a ratio of first steps' rates isn't a film's selectivity. This method's transition states missed our check against measurements: r²SCAN+rVV10 put 18 of 19, mostly of small molecules on silicon and metals, lower against the gas than experiments do, and was off by 0.38 eV on average (76% of their mean size, or 3.7 decades in a rate at 250 °C), and rev-vdW-DF2 by 0.30 eV (59%). A second check judged r²SCAN+rVV10's mean errors by pass marks that we fixed beforehand. Its measurements are mostly of small molecules, and its desorptions mostly of weakly bound ones, near 200 K. The 55 free-energy barriers to desorption from metals were 22% off, mostly too high, which passes, but is no better than guessing one value for all (rev-vdW-DF2 was 30% off, mostly too low, and misses). Without Au and Ag r²SCAN+rVV10's error is 32%, which would miss. The 31 on bare oxides and graphite were 18% off, which passes (rev-vdW-DF2 was 29% off, and misses). The 20 prefactors of desorption were 1.5 decades off, mostly too high, which only just passes, but is no better than guessing one value for all. The 16 free-energy barriers to a first reaction on metals were 26% off, mostly too low, which misses (rev-vdW-DF2 was 26% off, mostly too low, and misses). The 14 free-energy barriers to a layer's decomposition on metals were 51% off, mostly too high, which misses, and is no better than guessing one value for all (rev-vdW-DF2 was 50% off, and misses). The worst was four times too high, in a perfect layer that left its fragments no free site, and 3 more layers gave no value. The 10 chances that a precursor reacts at a collision were 4.2 decades off, too high in 8, which misses, and is no better than guessing one value for all (rev-vdW-DF2 was 4.0 decades off, too high in 8, and misses). About half of those references are our estimates from the dose that saturates a face, whereas the calculation is for its best site. The 12 chances that H₂ or CH₄ reacts at a collision with a metal were 1.6 decades off, too high in 12, which passes (rev-vdW-DF2 was 1.0 decades off, too high in 10, and passes). The 43 full layers' densities were 27% off, which misses. On metals the outcome was right for 42 of 43 molecules that react on heating, and 18 of 27 that leave whole, which misses. Another 5 of its slowest cases hadn't ended. No rate was checked for a precursor of Mo, Ru or Hf, on a native oxide, or for any precursor on a layer. The SiO₂ slab isn't in its lowest form. The values here count from the slab as it was prepared, unless they say otherwise.", "definitions": "Energies are electronic ones, in eV, with no zero-point term. A binding energy, a top and a reaction energy count from the surface and the molecule apart, and are negative where they lie lower. A reaction's top is its highest saddle, or what stands in for one, and its products may lie higher still. Its barrier is that top above the whole molecule's bound state, as it's given. No barrier was searched between that state and the gas or a path's start, so the desorption barrier is taken as the binding's size. A reaction's values are those of the site where its path was followed, and its product may lie lower at another. A table of the fastest reaction's rates takes each method's own fastest at each temperature. But on a layer each reaction's way in from the gas was followed too, and gives the top where it's the harder step. A layer's loss counts from the intact layer, with any co-reactant apart. It's that of one of the better-held molecules, so a weaker one may go sooner, and the last ones later. A method that has no value for it is given r²SCAN+rVV10's in the fates. Those and the uptakes are a freshly dosed layer's, before any co-reactant. A star marks what is bound to the surface, and ·H a molecule or ligand that has taken up a hydrogen.", "rates": {"about": "Rates are by transition-state theory, from each named method's energies on r²SCAN+rVV10's structures, with a value for each temperature. The spread is the range of the methods' logarithms. rev-vdW-DF2 and optB88-vdW are close kin, so their agreement shows little. Gases are ideal, with their translation, rigid rotation, symmetry number and spin. Calculated vibrations are r²SCAN+rVV10's harmonic ones, of the whole molecule and of the surface's light atoms that it engages. A small imaginary one counts as real, and any under 50 cm⁻¹ is raised to that. Estimated vibrations come from a rule of ours, which turns a gas's rigid motions into soft vibrations and is fitted to calculated ones, so their prefactors are only typical ones. On 919 calculated states, most of them outside that fit, it misses the free energy's thermal part by 12% on average (about 13-fold in a rate at 280 °C), and by far more with bulky ligands, so it's shifted to match a like calculated state where there is one. For a bulky precursor that is bonded or reacting on an insulator's layer, that shift instead comes from fits of ours to how tightly its structure is held, made on about 4,000 calculated states. With each face left out in turn, they miss those states' thermal part by 5% on average (about threefold in a rate at 250 °C). They're less sure in the most crowded states, and at a top that is no saddle. On a conductor's layer the same fits are used, and are less sure, since they were made on insulators. They're corrected there by half of their mean miss on the clean face, for that precursor or else for others. Every site is taken to cover 0.2 nm², to match the calculated one, to ignore its neighbours and to trap each molecule that strikes it while it's empty. Desorption follows from that by detailed balance. “At once” marks a constant over kT/h, about 10¹³ s⁻¹, where this theory fails and no spread is given. A reaction's rate is how fast an unreacted site is converted for good, if that were its only reaction. A product can fall back until its by-product leaves, or until a further step uses it up, which is assumed to take a second. Only the time that a site spends unreacted is counted, so a rate can exceed that step's. A layer's group that leaves as a molecule counts as lost only once it's in the gas. An H atom that splits off an arriving molecule on a metal is assumed not to return. The rate includes the wait for a molecule, so it can't exceed the collisions, and methods that all reach that limit may still differ on the barrier. Tunnelling, other conformers and a weakly bound molecule's free gliding are left out, so the spread isn't the whole error. These are single steps on an ideal face, and not rates of growth.", "celsius": [150, 250, 350], "pressures_Pa": {"precursor": 10, "inhibitor": 100, "co-reactant": 100}}, "surfaces": {"Ru(0001)": {"is": "bare Ru(0001)", "work_function_eV": {"r²SCAN+rVV10": 5.14}}, "SiO₂": {"is": "amorphous SiO₂ with 4.1 OH per nm²", "note": "This is one patch of 1.5 nm² of one glass, whose sites differ from each other and from other patches'. It has strained small rings, and hollows about 5 Å deep.", "slab's_band_edges_from_the_vacuum_eV": {"r²SCAN+rVV10": {"highest_filled": -8.15, "lowest_empty": -1.93}, "HSE06-D3(BJ)": {"highest_filled": -9.09, "lowest_empty": -1.75}}}}, "precursor_on_the_clean_surfaces": {"Ru(0001)": {"doubts": ["Some of these results are doubtful; see the notes after them."], "whole_molecule": {"held_by": "3 bonds between its Cu and the face's Ru, 4 bonds between its O and the face's Ru and 1 bond between its N and the face's Ru", "shortest_distances_Å": {"its Cu to the face's Ru": 2.44, "its O to the face's Ru": 2.07, "its N to the face's Ru": 2.33}, "its_most_stretched_bond": "Cu–N, by 158%", "bader_charge_of_the_bound_molecule_e": -0.63, "binding_energy_eV": {"r²SCAN+rVV10": -4.49, "rev-vdW-DF2": -4.08, "optB88-vdW": -4.17, "spread": "0.41 eV (9%)"}, "vibrations": "calculated", "desorption": {"log10_prefactor_per_second_at_250_C": 19.3, "log10_rate_constant_per_second": {"r²SCAN+rVV10": [-33.8, -23.6, -16.7], "rev-vdW-DF2": [-28.9, -19.7, -13.4], "optB88-vdW": [-29.9, -20.5, -14.1], "spread": [4.9, 3.9, 3.3]}}}, "fastest_reaction_by_r²SCAN+rVV10_at_250_C": {"equation": "Cu(dmap)₂ → C₁₀H₂₃CuN₂O₂* + H*, by C–H scission", "sort": "scission of one of its C–H bonds", "lengths_at_its_top_Å": {"C–H, parting": 1.47}, "bader_charge_of_the_gas's_atoms_at_its_end_e": -1.14, "reaction_energy_eV": {"r²SCAN+rVV10": -4.97, "rev-vdW-DF2": -4.45, "optB88-vdW": -4.36, "spread": "0.61 eV (12%)"}, "vibrations": "calculated", "log10_prefactor_per_second_at_250_C": 12.5}, "other_reactions": [{"equation": "Cu(dmap)₂ → Cu(dmap)* + dmap*", "doubts": ["Some of these results are doubtful; see the notes after them."], "r²SCAN+rVV10": {"reaction_energy_eV": -4.75}, "notes_on_the_results": {"doubts": ["One of its bonds parts where no saddle was located, so its saddle is that of another stage.", "Its reaction energy is that of a lower form of the product, to which no way was calculated."]}}], "notes_on_the_results": {"doubts": ["The bound molecule has a bond far longer than in the gas (Cu–N, by 158%), so it's only loosely called whole. Its binding, and the barriers that count from it, are those of a molecule that has already opened or partly come apart."]}}, "SiO₂": {"whole_molecule": {"held_by": "2 hydrogen bonds between its O and the face's H", "shortest_distances_Å": {"its O to the face's H": 1.37}, "bader_charge_of_the_bound_molecule_e": 0.2, "binding_energy_eV": {"r²SCAN+rVV10": -2.03, "rev-vdW-DF2": -1.91, "optB88-vdW": -2.25, "HSE06-D3(BJ)": -2.11, "ωB97M-V": -2.01, "spread": "0.34 eV (17%)"}, "vibrations": "calculated", "desorption": {"log10_prefactor_per_second_at_250_C": 20.0, "log10_rate_constant_per_second": {"r²SCAN+rVV10": [-3.9, 0.7, 3.8], "rev-vdW-DF2": [-2.4, 1.9, 4.8], "optB88-vdW": [-6.4, -1.4, 2.0], "HSE06-D3(BJ)": [-4.8, -0.1, 3.2], "ωB97M-V": [-3.6, 1.0, 4.0], "spread": [4.0, 3.3, 2.8]}}}, "fastest_reaction_by_r²SCAN+rVV10_at_250_C": {"equation": "O–H* + Cu(dmap)₂ → O–Cu(dmap)* + Hdmap", "sort": "exchange of its dmap with the face's O–H", "reaction_energy_with_the_by_product_in_the_gas_eV": {"r²SCAN+rVV10": -0.61, "rev-vdW-DF2": -0.71, "optB88-vdW": -0.88, "HSE06-D3(BJ)": -0.87, "ωB97M-V": -0.67, "spread": "0.27 eV (44%)"}, "desorption_barrier_of_the_by_product_eV": {"r²SCAN+rVV10": 1.17, "rev-vdW-DF2": 0.89, "optB88-vdW": 1.08, "HSE06-D3(BJ)": 1.02, "ωB97M-V": 1.24, "spread": "0.35 eV (30%)"}, "vibrations": "calculated", "notes_on_the_results": {"doubts": ["Its energy rises all the way to its products, with no transition state."]}}}}, "inhibitor_on_the_clean_surfaces": {"Ru(0001)": {"cell": "1.01 nm², 64 atoms before the gas, 3×3 k-points and 510 eV", "whole_molecule": {"held_by": "1 bond between its N and the face's Ru", "shortest_distances_Å": {"its N to the face's Ru": 2.35}, "its_most_stretched_bond": "Si–N, by 5%", "bader_charge_of_the_bound_molecule_e": 0.03, "binding_energy_eV": {"r²SCAN+rVV10": -1.45, "rev-vdW-DF2": -1.1, "optB88-vdW": -1.15, "spread": "0.35 eV (24%)"}, "vibrations": "calculated", "desorption": {"log10_prefactor_per_second_at_250_C": 18.7, "log10_rate_constant_per_second": {"r²SCAN+rVV10": [1.7, 5.0, 7.2], "rev-vdW-DF2": [5.9, 8.4, 10.0], "optB88-vdW": [5.3, 7.9, 9.6], "spread": [4.2, 3.4, 2.8]}}}, "fastest_reaction_by_r²SCAN+rVV10_at_250_C": {"equation": "SiMe₃(NMe₂) → C₅H₁₄NSi* + H*, by C–H scission", "doubts": ["Some of these results are doubtful; see the notes after them."], "sort": "scission of one of its C–H bonds", "lengths_at_its_top_Å": {"C–H, parting": 1.45}, "bader_charge_of_the_gas's_atoms_at_its_end_e": -0.6, "reaction_energy_eV": {"r²SCAN+rVV10": -2.25, "rev-vdW-DF2": -1.81, "optB88-vdW": -1.68, "spread": "0.57 eV (25%)"}, "vibrations": "calculated", "log10_prefactor_per_second_at_250_C": 12.0, "notes_on_the_results": {"doubts": ["Its reaction energy is that of a lower form of the product, to which no way was calculated."]}}, "other_reactions": [{"equation": "SiMe₃(NMe₂) → SiMe₃* + NMe₂*", "doubts": ["Some of these results are doubtful; see the notes after them."], "r²SCAN+rVV10": {"reaction_energy_eV": -2.14}, "notes_on_the_results": {"doubts": ["No path was found.", "On its path the molecule comes near its periodic image, so the values include that contact.", "Its reaction energy is that of a lower form of the product, to which no way was calculated."]}}]}, "SiO₂": {"whole_molecule": {"held_by": "1 hydrogen bond between its N and the face's H", "shortest_distances_Å": {"its N to the face's H": 1.61}, "its_most_stretched_bond": "Si–N, by 3%", "bader_charge_of_the_bound_molecule_e": 0.12, "binding_energy_eV": {"r²SCAN+rVV10": -1.08, "rev-vdW-DF2": -1.06, "optB88-vdW": -1.3, "HSE06-D3(BJ)": -1.18, "ωB97M-V": -1.06, "spread": "0.24 eV (22%)"}, "vibrations": "calculated", "desorption": {"log10_prefactor_per_second_at_250_C": 18.4, "log10_rate_constant_per_second": {"r²SCAN+rVV10": [6.5, 8.8, 10.3], "rev-vdW-DF2": [6.8, 9.0, 10.5], "optB88-vdW": [4.0, 6.7, 8.6], "HSE06-D3(BJ)": [5.4, 7.9, 9.6], "ωB97M-V": [6.9, 9.1, 10.6], "spread": [2.9, 2.4, 2.0]}}}, "fastest_reaction_by_r²SCAN+rVV10_at_250_C": {"equation": "O–H* + SiMe₃(NMe₂) → O–SiMe₃* + HNMe₂", "doubts": ["Some of these results are doubtful; see the notes after them."], "sort": "exchange of its NMe₂ with the face's O–H", "lengths_at_its_top_Å": {"O–H, parting": 2.16, "H–N, forming": 1.02, "Si–O, forming": 1.93}, "reaction_energy_with_the_by_product_in_the_gas_eV": {"r²SCAN+rVV10": -0.99, "rev-vdW-DF2": -0.92, "optB88-vdW": -1.02, "HSE06-D3(BJ)": -1.01, "ωB97M-V": -1.0, "spread": "0.10 eV (10%)"}, "desorption_barrier_of_the_by_product_eV": {"r²SCAN+rVV10": 0.51, "rev-vdW-DF2": 0.47, "optB88-vdW": 0.66, "HSE06-D3(BJ)": 0.54, "ωB97M-V": 0.54, "spread": "0.19 eV (37%)"}, "vibrations": "calculated", "log10_prefactor_per_second_at_250_C": 12.1, "notes_on_the_results": {"doubts": ["An approximate top stands in for its transition state, so its rate is rough.", "Its top is a saddle that a separate search of ours found, and wasn't converged again here."]}}}}, "inhibitor_layers": {"Ru(0001)": {"form": "a layer of SiC₅H₁₄N from SiMe₃(NMe₂), held by C–Ru and N–Ru bonds (SiMe₃(NMe₂) → SiC₅H₁₄N* + ½ H₂)", "molecules_in_the_cell": 3, "molecules_per_nm2": 1.9, "height_Å": 5.4, "bonds_to_the_face": {"C–Ru": {"for_each_molecule": 3.0, "mean_Å": 2.33}, "N–Ru": {"for_each_molecule": 1.0, "mean_Å": 2.34}}, "share_of_the_face_hidden_from_above": 0.8, "widest_opening_from_above_Å": 1.8, "widest_opening_with_one_missing_Å": 7.6, "energy_of_adding_the_first_eV": {"r²SCAN+rVV10": -1.65, "rev-vdW-DF2": -1.35, "optB88-vdW": -1.29, "spread": "0.36 eV (22%)"}, "loss_by_heat": {"equation": "C₅H₁₄NSi* → CH₂* + C₄H₁₂NSi*", "doubts": ["Only the scission of one of each molecule's Si–C bonds was searched. Its other bonds may part far sooner.", "Some of these results are doubtful; see the notes after them."], "reaction_energy_eV": {"r²SCAN+rVV10": -0.73, "rev-vdW-DF2": -0.68, "optB88-vdW": -0.59, "spread": "0.14 eV (19%)"}, "vibrations": "calculated and estimated", "log10_rate_of_crossing_its_top_per_molecule_per_second": {"r²SCAN+rVV10": [10.1, 10.6, 11.0], "rev-vdW-DF2": [10.3, 10.8, 11.1], "optB88-vdW": [9.4, 10.1, 10.5], "spread": [0.9, 0.7, 0.6]}, "notes_on_the_results": {"doubts": ["By r²SCAN+rVV10 at 250 °C its product mostly falls back, so its rate of crossing is an upper limit on its decomposing by this path.", "Another proposed path, which might be lower, came to nothing in DFT.", "In C₅H₁₄NSi* → CH₂* + C₄H₁₂NSi* nothing was followed to the gas. Its products were reached by no joined path, and may still lie far above their lowest places. So the molecule may decompose nearly as fast as it crosses that top.", "Its reaction energy is that of a lower form of the product, to which no way was calculated."]}}, "loss_by_H₂": {"equation": "C₅H₁₄NSi* + H₂ → SiMe₃(NMe₂) + H*", "doubts": ["Some of these results are doubtful; see the notes after them."], "reaction_energy_with_the_by_product_in_the_gas_eV": {"r²SCAN+rVV10": 0.61, "rev-vdW-DF2": 0.45, "optB88-vdW": 0.54, "spread": "0.16 eV (26%)"}, "vibrations": "calculated", "log10_rate_per_molecule_per_second": {"r²SCAN+rVV10": [-1.6, 2.5, 4.5], "rev-vdW-DF2": [1.6, 3.6, 3.9], "optB88-vdW": [2.0, 3.4, 3.5], "spread": [3.6, 1.1, 1.0]}, "notes_on_the_results": {"doubts": ["Its path passes through a minimum at -1.14 eV in r²SCAN+rVV10, and its rate includes the wait there, with another state's vibrations standing in for that minimum's.", "This is of H₂'s binding. The face has rearranged under the bound molecule, in that 2 of its Ru–C and 1 of its Ru–H bonds parted. The binding includes that, and no barrier to it was searched for.", "This is of H₂'s binding. The bound molecule has a bond far longer than in the gas (H–H, by 31%), so it's only loosely called whole.", "The layer is crowded, in that its weakest molecule gains 0.4 eV less than a lone one in r²SCAN+rVV10. Any one molecule's loss can relieve that, so a fast loss may only thin the layer."]}}}, "SiO₂": {"form": "a layer of SiC₃H₉ from SiMe₃(NMe₂), held by Si–O bonds, in place of some of the face's H (SiMe₃(NMe₂) + H* → SiC₃H₉* + C₂H₇N)", "molecules_in_the_cell": 4, "molecules_per_nm2": 2.8, "height_Å": 3.1, "bonds_to_the_face": {"Si–O": {"for_each_molecule": 1.0, "mean_Å": 1.67}}, "share_of_the_face_hidden_from_above": 0.79, "widest_opening_from_above_Å": 3.2, "widest_opening_with_one_missing_Å": 5.1, "face's_protons_left_in_the_cell": {"O–H": 2}, "energy_of_adding_the_first_eV": {"r²SCAN+rVV10": -1.06, "rev-vdW-DF2": -0.97, "optB88-vdW": -1.11, "HSE06-D3(BJ)": -1.12, "ωB97M-V": -1.06, "spread": "0.15 eV (14%)"}, "loss_by_heat": {"equation": "C₃H₉OSi* + H* → C₃H₁₀OSi", "doubts": ["Some of these results are doubtful; see the notes after them."], "reaction_energy_with_the_by_product_in_the_gas_eV": {"r²SCAN+rVV10": 2.16, "rev-vdW-DF2": 1.95, "optB88-vdW": 2.21, "HSE06-D3(BJ)": 2.31, "ωB97M-V": 2.17, "spread": "0.36 eV (17%)"}, "vibrations": "calculated and estimated", "log10_rate_per_molecule_per_second": {"r²SCAN+rVV10": [-5.6, -1.4, 1.1], "rev-vdW-DF2": [-3.7, -0.4, 1.9], "optB88-vdW": [-6.0, -1.5, 1.2], "HSE06-D3(BJ)": [-7.2, -2.5, 0.2], "ωB97M-V": [-5.7, -1.7, 0.8], "spread": [3.5, 2.1, 1.7]}, "notes_on_the_results": {"doubts": ["Its top has no imaginary vibration among the atoms that were moved, so it's very flat, or needs more of the face to move.", "A path with a saddle 0.28 eV lower was passed over, for its poorer product or its other stages.", "The step C₃H₉OSi* + H* → C₃H₁₀OSi uses up a cell's 2 remaining acidic H, so by itself it can take at most 2 of its 4 molecules, and only thins the layer.", "The layer is crowded, in that its weakest molecule gains 0.4 eV less than a lone one in r²SCAN+rVV10. Any one molecule's loss can relieve that, so a fast loss may only thin the layer."]}}, "loss_by_H₂": {"equation": "C₃H₉Si* + H₂ → C₃H₁₀Si + H*", "doubts": ["Some of these results are doubtful; see the notes after them."], "reaction_energy_with_the_by_product_in_the_gas_eV": {"rev-vdW-DF2": 1.13, "optB88-vdW": 1.4, "HSE06-D3(BJ)": 1.21, "ωB97M-V": 1.29}, "vibrations": "calculated", "log10_rate_per_molecule_per_second": {"rev-vdW-DF2": [-24.9, -19.4, -15.7], "optB88-vdW": [-25.6, -20.0, -16.1], "HSE06-D3(BJ)": [-25.7, -16.2], "ωB97M-V": [-27.4, -21.4, -17.4]}, "notes_on_the_results": {"doubts": ["The layer is crowded, in that its weakest molecule gains 0.4 eV less than a lone one in r²SCAN+rVV10. Any one molecule's loss can relieve that, so a fast loss may only thin the layer."]}}}}, "precursor_on_a_full_layer": {"Ru(0001)": {"note": "These take the layer as given, though r²SCAN+rVV10 doesn't show it to stay at 150 or 250 or 350 °C.", "whole_molecule": {"held_by": "no bond or hydrogen bond, going by distances", "shortest_distances_Å": {"its H to an inhibitor's H": 2.1}, "height_of_its_Cu_above_the_undisturbed_layer's_highest_heavy_atom_Å": 2.1, "bader_charge_of_the_bound_molecule_e": 0.0, "binding_energy_eV": {"r²SCAN+rVV10": -0.78, "rev-vdW-DF2": -0.67, "optB88-vdW": -0.98, "spread": "0.31 eV (40%)"}, "vibrations": "estimated", "desorption": {"log10_prefactor_per_second_at_250_C": 19.3, "log10_rate_constant_per_second": {"r²SCAN+rVV10": [11.3, 12.9, "at once"], "rev-vdW-DF2": [12.7, "at once", "at once"], "optB88-vdW": [9.0, 11.0, 12.3], "spread": [3.7, null, null]}}}, "other_reactions": [{"equation": "Cu(dmap)₂ → C₁₀H₂₃CuN₂O₂* + H*, by C–H scission", "doubts": ["Some of these results are doubtful; see the notes after them."], "r²SCAN+rVV10": {"reaction_energy_eV": -0.19}, "notes_on_the_results": {"doubts": ["The search moved inhibitors by up to 2.8 Å across the face, and the energies include that. No barrier to those moves was calculated, so the layer may block more than this shows."]}}, {"equation": "[C₅H₁₄NSi]* + Cu(dmap)₂ → dmap* + [C₅H₁₄NSi]Cu(dmap)*, where the inhibitor's group is in square brackets", "r²SCAN+rVV10": {"reaction_energy_eV": -0.59}}]}, "SiO₂": {"note": "These take the layer as given, though r²SCAN+rVV10 doesn't show it to stay at 350 °C.", "doubts": ["Some of these results are doubtful; see the notes after them."], "whole_molecule": {"held_by": "no bond or hydrogen bond, going by distances", "shortest_distances_Å": {"its H to an inhibitor's H": 2.24}, "height_of_its_Cu_above_the_undisturbed_layer's_highest_heavy_atom_Å": 2.0, "bader_charge_of_the_bound_molecule_e": 0.02, "binding_energy_eV": {"r²SCAN+rVV10": -0.7, "rev-vdW-DF2": -0.61, "optB88-vdW": -1.01, "HSE06-D3(BJ)": -0.76, "spread": "0.40 eV (57%)"}, "vibrations": "estimated", "desorption": {"log10_rate_constant_per_second": {"r²SCAN+rVV10": [12.0, "at once", "at once"], "rev-vdW-DF2": ["at once", "at once", "at once"], "optB88-vdW": [8.4, 10.4, 11.8], "HSE06-D3(BJ)": [11.3, 12.8, "at once"]}}}, "fastest_reaction_by_r²SCAN+rVV10_at_250_C": {"equation": "O–H* + Cu(dmap)₂ → O–Cu(dmap)* + Hdmap", "sort": "exchange of its dmap with the face's O–H", "lengths_at_its_top_Å": {"O–H, parting": 1.42, "H–O, forming": 1.08, "Cu–O, forming": 2.33}, "reaction_energy_with_the_by_product_in_the_gas_eV": {"r²SCAN+rVV10": 1.6, "rev-vdW-DF2": 1.35, "optB88-vdW": 1.16, "HSE06-D3(BJ)": 1.49, "spread": "0.44 eV (28%)"}, "desorption_barrier_of_the_by_product_eV": {"r²SCAN+rVV10": 0.63, "rev-vdW-DF2": 0.17, "optB88-vdW": 0.51, "HSE06-D3(BJ)": 0.54, "spread": "0.46 eV (73%)"}, "vibrations": "estimated", "log10_prefactor_per_second_at_250_C": 12.2}, "other_reactions": [{"equation": "O–[C₃H₉Si]* + Cu(dmap)₂ → O–Cu(dmap)* + [C₃H₉Si]dmap, where the inhibitor's group is in square brackets", "doubts": ["Some of these results are doubtful; see the notes after them."], "r²SCAN+rVV10": {"reaction_energy_with_the_by_product_in_the_gas_eV": 0.14}, "notes_on_the_results": {"doubts": ["Its saddle wasn't followed down to the reactants and the products."]}}], "notes_on_the_results": {"doubts": ["The bound precursor comes within 2.9 Å of its periodic image, so its energy includes that contact."]}}}, "precursor_on_a_layer_with_one_molecule_missing": {"Ru(0001)": {"note": "These take the layer as given, though r²SCAN+rVV10 doesn't show it to stay at 150 or 250 or 350 °C.", "not_searched": ["No further reaction was searched, since in the learned potential the precursor reacts freely with the face itself."], "whole_molecule": {"held_by": "bonding of its O to the face's Ru and bonding of its Cu to the face's Ru", "shortest_distances_Å": {"its Cu to the face's Ru": 2.64, "its O to the face's Ru": 2.11}, "height_of_its_Cu_above_the_undisturbed_layer's_highest_heavy_atom_Å": -2.3, "bader_charge_of_the_bound_molecule_e": -0.5, "binding_energy_eV": {"r²SCAN+rVV10": -2.31, "rev-vdW-DF2": -2.03, "optB88-vdW": -2.43, "spread": "0.40 eV (17%)"}, "vibrations": "estimated", "desorption": {"log10_prefactor_per_second_at_250_C": 19.8, "log10_rate_constant_per_second": {"r²SCAN+rVV10": [-6.9, -1.8, 1.6], "rev-vdW-DF2": [-3.6, 0.9, 3.9], "optB88-vdW": [-8.3, -2.9, 0.7], "spread": [4.7, 3.8, 3.2]}}}, "fastest_reaction_by_r²SCAN+rVV10_at_250_C": {"equation": "Cu(dmap)₂ → C₁₀H₂₃CuN₂O₂* + H*, by C–H scission", "sort": "scission of one of its C–H bonds", "lengths_at_its_top_Å": {"C–H, parting": 1.47}, "reaction_energy_eV": {"r²SCAN+rVV10": -2.99, "rev-vdW-DF2": -2.69, "optB88-vdW": -2.86, "spread": "0.30 eV (10%)"}, "vibrations": "estimated", "log10_prefactor_per_second_at_250_C": 12.3}}, "SiO₂": {"note": "These take the layer as given, though r²SCAN+rVV10 doesn't show it to stay at 350 °C.", "whole_molecule": {"held_by": "hydrogen bonding of its O to the face's H", "shortest_distances_Å": {"its O to the face's H": 1.41}, "height_of_its_Cu_above_the_undisturbed_layer's_highest_heavy_atom_Å": 1.0, "bader_charge_of_the_bound_molecule_e": 0.1, "binding_energy_eV": {"r²SCAN+rVV10": -1.11, "rev-vdW-DF2": -0.97, "optB88-vdW": -1.43, "HSE06-D3(BJ)": -1.13, "ωB97M-V": -1.25, "spread": "0.46 eV (41%)"}, "vibrations": "estimated", "desorption": {"log10_prefactor_per_second_at_250_C": 19.0, "log10_rate_constant_per_second": {"r²SCAN+rVV10": [7.1, 9.4, 10.9], "rev-vdW-DF2": [8.8, 10.8, 12.1], "optB88-vdW": [3.4, 6.4, 8.4], "HSE06-D3(BJ)": [7.0, 9.3, 10.8], "ωB97M-V": [5.4, 8.0, 9.8], "spread": [5.4, 4.4, 3.7]}}}, "fastest_reaction_by_r²SCAN+rVV10_at_250_C": {"equation": "O–H* + Cu(dmap)₂ → O–Cu(dmap)* + Hdmap", "doubts": ["Some of these results are doubtful; see the notes after them."], "sort": "exchange of its dmap with the face's O–H", "lengths_at_its_top_Å": {"O–H, parting": 1.73, "H–O, forming": 1.0, "Cu–O, forming": 2.1}, "vibrations": "calculated and estimated", "log10_prefactor_per_second_at_250_C": 11.9, "notes_on_the_results": {"doubts": ["Its saddle wasn't followed down to the reactants and the products.", "In DFT its products didn't keep the equation's bonds while they lay together on the surface, so only their energy apart is given."]}}, "other_reactions": [{"equation": "O–[C₃H₉Si]* + Cu(dmap)₂ → O–Cu(dmap)* + [C₃H₉Si]dmap, where the inhibitor's group is in square brackets", "doubts": ["Some of these results are doubtful; see the notes after them."], "notes_on_the_results": {"doubts": ["Its saddle wasn't followed down to the reactants and the products."]}}]}}, "comparison": {"about": "These are calculated steps on ideal slabs, and no forecast of whether or where a film grows, even where the methods agree. A rule that we built on such steps called 22 of 50 published cases of selective deposition rightly (44%), where always saying “no selectivity” gets 25. What follows comes from the same states as the rates above. The precursor's uptake is how often an empty site gains it for at least a second. Where the bound molecule stays that long, every collision is assumed to count, less any that a calculated saddle before that state turns back. Otherwise it's the collisions times the chance of its likeliest reaction that leaves its central atom there. It has a range where a product can fall back or carry that atom off, or where the whole molecule, if it ignored its neighbours, would fill most sites but leaves within a second, as the further step that uses that state up takes a second or no time. Where r²SCAN+rVV10 has a by-product leave within that second, its calculated exit is the further step, and gives no range. By our own criterion the inhibitor stays where a lone molecule takes the layer's form within 100 s at 100 Pa, and then can't return to the gas within a second. A form that loses an H to a metal, or an acidic one to a bare metallic nitride's N or a metal's adsorbed O (whose hop to the metal is assumed), stays instead unless it's over 0.2 eV uphill in free energy, with that H adsorbed or gone as H₂ at 0.1 Pa, and always where we lack the H's energy. The layer is then taken to be complete, unless heat removes one of its molecules, or takes one over the top of a scission on a metal (other than a β hydrogen's), within a second, which may only thin it, and the precursor then has no rate. Nor has it where a form that wouldn't last crosses such a top, or loses one of two fragments other than H, sooner than it returns to the gas. Otherwise, where no form stays the surface is taken to be clean, though a few molecules may still break there, and where only another form does, whose layer wasn't calculated, the precursor has no rate. A layer is full by our own cut-off on what a further molecule gains, and a missing molecule's site is as it was before the inhibitor came. Further bonds, cross-links and reactions of a molecule's leftover ligands are left out, and only a few sorts of loss were searched. A form that has given off a by-product is assumed not to return, though on a hydroxylated oxide it might, by taking a neighbouring OH's proton.", "the_inhibitor's_fate": {"Ru(0001)": {"note": "These leave out a possible way of decomposing, which wasn't searched.", "r²SCAN+rVV10": ["thins or decomposes", "thins or decomposes", "thins or decomposes"], "rev-vdW-DF2": ["thins or decomposes", "thins or decomposes", "thins or decomposes"], "optB88-vdW": ["thins or decomposes", "thins or decomposes", "thins or decomposes"]}, "SiO₂": {"r²SCAN+rVV10": ["stays", "stays", "is thinned by heat"], "rev-vdW-DF2": ["stays", "stays", "is thinned by heat"], "optB88-vdW": ["stays", "stays", "is thinned by heat"], "HSE06-D3(BJ)": ["stays", "stays", "is thinned by heat"], "ωB97M-V": ["stays", "stays", "is thinned by heat"]}}, "log10_of_the_precursor's_uptake_on_Ru(0001)_over_that_on_SiO₂": {"without the inhibitor": {"r²SCAN+rVV10": [0.0, 0.0, 0.0], "rev-vdW-DF2": [0.0, 0.0, 0.0], "optB88-vdW": [0.0, 0.0, 0.0], "spread": [0.0, 0.0, 0.0]}}, "at_250_C": {"the inhibitor": "By r²SCAN+rVV10, on Ru(0001) the inhibitor thins or decomposes, and on SiO₂ it stays. On Ru(0001) heat breaks up a better-held molecule of the layer in very roughly 10^-11 s (C₅H₁₄NSi* → CH₂* + C₄H₁₂NSi*, -0.7 eV), though its fragments may rejoin. What that leaves can differ from the calculated gap. On Ru(0001) H₂ removes a better-held molecule of the layer in about 10^-3 s (C₅H₁₄NSi* + H₂ → SiMe₃(NMe₂) + H*, +0.6 eV), which may only thin it, as it's crowded. What that leaves can differ from the calculated gap. On SiO₂ the inhibitor's own barrier is rough, as its top is no saddle. On SiO₂ heat removes a better-held molecule of the layer in very roughly 10^1 s (C₃H₉OSi* + H* → C₃H₁₀OSi, +2.2 eV), but that uses up the acidic H, and so only thins it. What that leaves can differ from the calculated gap. On SiO₂ one more molecule would still lower the free energy, by about 0.5 eV. On SiO₂ our full layer is denser than most measured trimethylsilyl layers on silica, so a real one may block far less.", "without the inhibitor": "By r²SCAN+rVV10, on Ru(0001) the precursor binds by 4.5 eV and stays, and is assumed to be taken up at every collision, which is an upper limit, as any barrier on its way in is left out. On Ru(0001) its bound state already has a bond far longer than in the gas, and so is partly reacted. On SiO₂ the precursor is taken up by reacting (O–H* + Cu(dmap)₂ → O–Cu(dmap)* + Hdmap), at about 10^4 s⁻¹. Its calculated uptake is within tenfold on the two by all 3 methods. It's over 1 s⁻¹ on both by all 3 methods."}}}